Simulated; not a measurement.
{"formula": "Y6Pd2C", "space_group": "P2_1/c", "property": "Bader charges", "method": {"name": "r²SCAN, with Bader's analysis of the density", "program": "our DFT code", "known_error": "In our tests on over 100 crystals, our DFT code's and VASP's mean charges of an element differed by 0.01 e in the median, and by about 0.3 e at most, in perchlorates, where our DFT code's match a calculation with all the electrons."}, "notes": ["Sites are numbered by element in the order of the structure's list, and are given only where an element's atoms differ by 0.05 e or more.", "A Bader charge is not an oxidation state: in a salt it's usually smaller, and in an alloy it also counts how the atoms share the space.", "Our own script averages the atoms' charges, and gives any maximum of the density on a bond between two like atoms of a non-metal or metalloid to those atoms.", "Electrons between the atoms, as in an electride, count as an atom's unless the density has a maximum there."], "structure": {"cell": {"a": 6.618, "b": 7.043, "c": 11.599, "beta": 123.8}, "sites": [["Y", "4e", 0.1298, 0.0339, 0.2413], ["Y", "4e", 0.2376, 0.7021, 0.0576], ["Y", "4e", 0.3592, 0.1831, 0.0556], ["Pd", "4e", 0.2859, 0.0812, 0.7527], ["C", "2a", 0, 0, 0]], "relaxed_in": "r²SCAN", "starting_structure": "a calculated one from the Alexandria database"}, "values": {"mean_charges_e": {"Y": 1.39, "Pd": -2.74, "C": -2.4}, "charges_of_unlike_sites_e": {"Y1": 1.38, "Y2": 1.36, "Y3": 1.42}, "mean_basin_volumes_Å3": {"Y": 19.9, "Pd": 40.2, "C": 19.8}, "electrons_outside_the_atoms_per_formula_unit": 0.45}, "ground_state": {"method": "r²SCAN", "program": "our DFT code", "energy_above_hull_meV_per_atom": 7, "magnetic_order": "none"}, "notes_on_the_results": {"notes": ["The density has maxima away from the nuclei, whose 0.45 electrons per formula unit belong to no atom.", "The basins leave out 2% of the cell, where the density is under 0.001 electrons per bohr³ or belongs to no atom."]}, "run_times": {"this_property": ["Our DFT code, r²SCAN single point with Bader charges (18 atoms, 200 k-points): 31 s on 16 vCPUs (AMD EPYC)."]}}